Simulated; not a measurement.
{"formula": "K2Sm2IrO7", "space_group": "R-3c", "property": "infrared spectrum", "method": {"name": "r²SCAN, from the harmonic vibrations at Γ and the Born charges, with those charges from Berry phases, and with the electronic permittivity in HSE06", "program": "our DFT code", "known_error": "In our tests of r²SCAN on 200 measured infrared and Raman lines of 41 crystals, half of the frequencies were within 1.6% and nine in ten within 7%, soft ones worst, but no intensity was compared with a measurement; none of those tests used our PAW files with 4f in the core or was on a magnet."}, "notes": ["In our tests HSE06's electronic permittivity was 5% below the measured one in MnO, and 7 to 25% below PBEsol+U's in four oxides.", "By symmetry, the optical modes are 5A1g + 11Eg, seen in Raman spectra alone; 6A2u + 12Eu, seen in infrared spectra alone; and 6A1u + 6A2g, seen in neither.", "Only a few kinds of bond are examined in naming a mode's motion, so it may also stretch others.", "The magnetic order has less symmetry than the atoms, and the modes are averaged over its domains, so any splitting that it causes is left out.", "The lines are at their harmonic, transverse frequencies. Stability away from Γ wasn't calculated. Intensities are areas, averaged over directions and for a mole of the formula as it's written. A relative one has the largest as 100, and is null where symmetry forbids the line. Brackets give the direction of the field that is absorbed. Only the main shares of the kinetic energy are given.", "The values leave out spin–orbit coupling.", "The remaining notes are on the crystal's structure and ground state.", "Sm is calculated as trivalent, with its 4f electrons held in the core, so their moment and levels are left out. Its PAW file is pslibrary's, regenerated with an added f projector that was set by agreement with VASP.", "Sm's empty 4f level may really lie below the conduction band, and narrow the gap.", "The ground state's values with spin–orbit coupling are our DFT code's without it, plus the changes that VASP finds in r²SCAN, since our DFT code can't add it with our PAW files that hold 4f electrons in the core.", "The magnetic orders were compared without spin–orbit coupling, which is strong on Ir, and can change which is lowest.", "r²SCAN can choose the wrong magnetic order, or give one to a crystal that really has none."], "caution": "The crystal's structure or ground state is in some doubt; see the notes after the results.", "values": {"infrared_active_lines": 18, "strongest_line_cm-1": 384, "its_intensity_km_per_mol": 2737, "total_intensity_km_per_mol": 9740, "highest_polar_longitudinal_frequency_cm-1": 692, "lines": [{"frequency_cm-1": 54, "symmetry": "Eu (⊥ c)", "relative_intensity": 0, "raman_active": false, "kinetic_energy": "Sm 48%, Ir 35%, O 15%"}, {"frequency_cm-1": 86, "symmetry": "Eg", "relative_intensity": null, "raman_active": true, "kinetic_energy": "K 85%"}, {"frequency_cm-1": 90, "symmetry": "Eu (⊥ c)", "relative_intensity": 5, "raman_active": false, "kinetic_energy": "K 72%, O 21%"}, {"frequency_cm-1": 95, "symmetry": "A2u (∥ c)", "relative_intensity": 0, "raman_active": false, "kinetic_energy": "Sm 51%, Ir 40%"}, {"frequency_cm-1": 105, "symmetry": "A2g", "relative_intensity": null, "raman_active": false, "kinetic_energy": "Sm 96%"}, {"frequency_cm-1": 110, "symmetry": "A1u", "relative_intensity": null, "raman_active": false, "kinetic_energy": "Ir 74%, O 18%", "motion": "shifts IrO₆ groups"}, {"frequency_cm-1": 113, "symmetry": "Eg", "relative_intensity": null, "raman_active": true, "kinetic_energy": "Sm 62%, O 36%"}, {"frequency_cm-1": 139, "symmetry": "Eg", "relative_intensity": null, "raman_active": true, "kinetic_energy": "Sm 86%"}, {"frequency_cm-1": 139, "symmetry": "A1u", "relative_intensity": null, "raman_active": false, "kinetic_energy": "Sm 87%"}, {"frequency_cm-1": 150, "symmetry": "Eu (⊥ c)", "relative_intensity": 0, "raman_active": false, "kinetic_energy": "K 85%"}, {"frequency_cm-1": 151, "symmetry": "Eg", "relative_intensity": null, "raman_active": true, "kinetic_energy": "K 92%"}, {"frequency_cm-1": 158, "symmetry": "A1g", "relative_intensity": null, "raman_active": true, "kinetic_energy": "Sm 92%"}, {"frequency_cm-1": 163, "symmetry": "Eu (⊥ c)", "relative_intensity": 7, "raman_active": false, "kinetic_energy": "Ir 34%, O 32%, K 19%"}, {"frequency_cm-1": 172, "symmetry": "Eu (⊥ c)", "relative_intensity": 5, "raman_active": false, "kinetic_energy": "Sm 45%, Ir 35%, O 15%"}, {"frequency_cm-1": 185, "symmetry": "A1g", "relative_intensity": null, "raman_active": true, "kinetic_energy": "K 93%"}, {"frequency_cm-1": 186, "symmetry": "A1u", "relative_intensity": null, "raman_active": false, "kinetic_energy": "K 96%"}, {"frequency_cm-1": 190, "symmetry": "Eg", "relative_intensity": null, "raman_active": true, "kinetic_energy": "O 57%, Sm 33%"}, {"frequency_cm-1": 194, "symmetry": "Eu (⊥ c)", "relative_intensity": 22, "raman_active": false, "kinetic_energy": "O 57%, Sm 30%"}, {"frequency_cm-1": 205, "symmetry": "A2g", "relative_intensity": null, "raman_active": false, "kinetic_energy": "K 98%"}, {"frequency_cm-1": 213, "symmetry": "Eg", "relative_intensity": null, "raman_active": true, "kinetic_energy": "O 89%", "motion": "turns IrO₆ groups"}, {"frequency_cm-1": 216, "symmetry": "A2u (∥ c)", "relative_intensity": 8, "raman_active": false, "kinetic_energy": "K 85%"}, {"frequency_cm-1": 229, "symmetry": "Eg", "relative_intensity": null, "raman_active": true, "kinetic_energy": "O 93%", "motion": "turns IrO₆ groups"}, {"frequency_cm-1": 283, "symmetry": "Eu (⊥ c)", "relative_intensity": 0, "raman_active": false, "kinetic_energy": "O 93%", "motion": "bends IrO₆ groups"}, {"frequency_cm-1": 288, "symmetry": "Eu (⊥ c)", "relative_intensity": 19, "raman_active": false, "kinetic_energy": "O 94%", "motion": "bends IrO₆ groups"}, {"frequency_cm-1": 290, "symmetry": "A2g", "relative_intensity": null, "raman_active": false, "kinetic_energy": "O 100%", "motion": "turns IrO₆ groups"}, {"frequency_cm-1": 291, "symmetry": "A1g", "relative_intensity": null, "raman_active": true, "kinetic_energy": "O 99%", "motion": "turns IrO₆ groups"}, {"frequency_cm-1": 331, "symmetry": "A2u (∥ c)", "relative_intensity": 36, "raman_active": false, "kinetic_energy": "O 85%", "motion": "bends IrO₆ groups"}, {"frequency_cm-1": 367, "symmetry": "A1u", "relative_intensity": null, "raman_active": false, "kinetic_energy": "O 93%", "motion": "bends IrO₆ groups"}, {"frequency_cm-1": 382, "symmetry": "Eu (⊥ c)", "relative_intensity": 0, "raman_active": false, "kinetic_energy": "O 83%, Ir 15%", "motion": "bends IrO₆ groups"}, {"frequency_cm-1": 383, "symmetry": "A2g", "relative_intensity": null, "raman_active": false, "kinetic_energy": "O 99%", "motion": "bends IrO₆ groups"}, {"frequency_cm-1": 384, "symmetry": "Eu (⊥ c)", "relative_intensity": 100, "raman_active": false, "kinetic_energy": "O 84%", "motion": "bends IrO₆ groups"}, {"frequency_cm-1": 392, "symmetry": "A2u (∥ c)", "relative_intensity": 8, "raman_active": false, "kinetic_energy": "O 100%", "motion": "bends IrO₆ groups"}, {"frequency_cm-1": 403, "symmetry": "A1g", "relative_intensity": null, "raman_active": true, "kinetic_energy": "O 99%", "motion": "bends IrO₆ groups"}, {"frequency_cm-1": 428, "symmetry": "A1u", "relative_intensity": null, "raman_active": false, "kinetic_energy": "O 100%", "motion": "bends IrO₆ groups"}, {"frequency_cm-1": 434, "symmetry": "Eg", "relative_intensity": null, "raman_active": true, "kinetic_energy": "O 100%", "motion": "bends IrO₆ groups"}, {"frequency_cm-1": 434, "symmetry": "Eg", "relative_intensity": null, "raman_active": true, "kinetic_energy": "O 100%", "motion": "bends IrO₆ groups"}, {"frequency_cm-1": 542, "symmetry": "A2u (∥ c)", "relative_intensity": 47, "raman_active": false, "kinetic_energy": "O 98%", "motion": "stretches Sm–O"}, {"frequency_cm-1": 572, "symmetry": "Eg", "relative_intensity": null, "raman_active": true, "kinetic_energy": "O 100%", "motion": "stretches Ir–O antisymmetrically"}, {"frequency_cm-1": 573, "symmetry": "Eg", "relative_intensity": null, "raman_active": true, "kinetic_energy": "O 100%", "motion": "stretches Ir–O antisymmetrically"}, {"frequency_cm-1": 599, "symmetry": "Eu (⊥ c)", "relative_intensity": 78, "raman_active": false, "kinetic_energy": "O 92%", "motion": "stretches Ir–O antisymmetrically"}, {"frequency_cm-1": 601, "symmetry": "Eu (⊥ c)", "relative_intensity": 10, "raman_active": false, "kinetic_energy": "O 92%", "motion": "stretches Ir–O antisymmetrically"}, {"frequency_cm-1": 615, "symmetry": "A2g", "relative_intensity": null, "raman_active": false, "kinetic_energy": "O 95%", "motion": "stretches Sm–O"}, {"frequency_cm-1": 622, "symmetry": "A2u (∥ c)", "relative_intensity": 11, "raman_active": false, "kinetic_energy": "O 92%", "motion": "stretches Ir–O antisymmetrically"}, {"frequency_cm-1": 666, "symmetry": "A1u", "relative_intensity": null, "raman_active": false, "kinetic_energy": "O 89%", "motion": "stretches Ir–O antisymmetrically"}, {"frequency_cm-1": 707, "symmetry": "A2g", "relative_intensity": null, "raman_active": false, "kinetic_energy": "O 100%", "motion": "stretches Ir–O symmetrically"}, {"frequency_cm-1": 708, "symmetry": "A1g", "relative_intensity": null, "raman_active": true, "kinetic_energy": "O 100%", "motion": "stretches Ir–O symmetrically"}]}, "structure": {"cell": {"a": 5.635, "c": 37.738}, "sites": [["K", "12c", 0, 0, 0.0869], ["Sm", "12c", 0, 0, 0.191], ["Ir", "6b", 0, 0, 0], ["O", "6a", 0, 0, 0.25], ["O", "36f", 0.0121, 0.4226, 0.1938]], "relaxed_in": "r²SCAN", "starting_structure": "a calculated one from the Materials Project"}, "ground_state": {"method": "r²SCAN", "program": "our DFT code", "energy_above_hull_meV_per_atom": 0, "magnetic_order_without_4f_moments": "antiferromagnetic"}, "notes_on_the_results": {"notes": ["The Born charges, as means over directions and each element's atoms, are 1.31 for K, 3.87 for Sm, 5.96 for Ir and −2.33 for O. A line's dipole needn't follow from the mean Born charges, since their principal values run from 1.10 to 1.74 for K, from 4.32 to 6.78 for Ir and from −4.88 to −1.42 for O.", "The remaining notes are on the crystal's structure and ground state.", "Without a U, the gap in r²SCAN of a compound with moments on an open d shell can be several times too narrow."]}, "run_times": {"this_property": ["Our DFT code, r²SCAN finite-difference Γ-point phonons with their ground state (48 atoms, 36 k-points, spin-polarised): 2.5 h on 16 vCPUs (AMD EPYC).", "Our DFT code, r²SCAN single point with Berry-phase polarisation, 37 runs (48 atoms, 84 k-points, spin-polarised): 50 s to 4.4 min each on 16 vCPUs, summing to 1.9 h.", "Our DFT code, HSE06 single point (48 atoms, 12 k-points, spin-polarised): 19 min on 16 vCPUs (AMD EPYC).", "Our DFT code, HSE06 DFPT permittivity and Born charges with their ground state (48 atoms, 12 k-points, spin-polarised): 2.1 h on 32 vCPUs (Intel Xeon).", "Together these used 142 vCPU-hours."]}}